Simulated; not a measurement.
{"subject": "A step of wet etching: the Sn–N bond of Sn(OH)₃–NHSn(OH)₃, attacked in water by HF, with 3 further water molecules", "context": "The cluster is a free molecule that stands for one site of the oxidised surface of a nitride of Sn, with no lattice to hold it. A metal starts with at most four neighbours here, fewer than it has in many solids, and so may react far more easily than its film. Its levels include its uptake of water, which is taken to be fast, so they aren't like for like with a nonmetal's. It can take up only the case's own few waters, which it shares with any second metal, so it may still have too few. The etchant is met in dilute HF. Clusters and etchants are crossed systematically, so this needn't be a workable etch, and one step's rate isn't a film's etch rate.", "cluster_smiles": "[OH][Sn]([OH])([OH])[NH:2][Sn:1]([OH])([OH])[OH]", "etchant_smiles": "[FH:3]", "numbered_atoms": "1 is the centre, 2 leaves it, and 3 or an atom like it attacks. Protons on N, O, S and halogens are free to move, so the names are of the starting forms.", "total_charge": 0, "method": {"search": "A learned potential (OrbMol-v2), with a correction for the solvent that we fitted to DFT, searched at random for the complexes, intermediates and saddles, with protons passing directly or by way of the other molecules. It kept only paths on which the named etchant breaks the named bond, though a water may bind the centre too, and which leave the cluster's other bonds whole. So an attack by another of the molecules, on another bond or on a capping group may be faster. It also left out structures with a further bridge to a metal, which can be much lower. Most of that search ran on a quicker network that we taught to copy the potential, which then refined the lowest. A second search tried more of the waters on each metal, and other ways of sharing them and their protons, at the minima and saddles of the likelier paths, and a third did so again at those that then seemed to decide the barrier. DFT converged those that seemed clearly lower, and ωB97M-V chose among them. B3LYP-D4 binds each of a metal's ligands about 10 kJ/mol more weakly than ωB97M-V. That, and its liking for H₃O⁺, were then allowed for in choosing those forms, the paths and the side wells. All structures are closed shells, so no path by way of radicals, or of the solid's own electrons and holes, was searched.", "structures_and_vibrations": "B3LYP-D4 in PySCF, in a C-PCM continuum of water with SMD's radii (but at least 2 Å for metals), then converged the lowest candidates, followed each saddle downhill to both its ends by relaxations in short steps, and gave the vibrations, by differences of its forces. Its basis is def2-SVP on H to F, and def2-TZVP on heavier atoms without the main groups' f functions, with diffuse functions on N, chalcogens and halogens. Every structure, vibration and energy here is from DFT or beyond. ", "energies": "Final energies are single points by PySCF, in the def2-TZVPD basis with density fitting, in SMD's continuum of water at 25 °C, with SMD18's radii for Br and I and at least 2 Å for each metal. Elements past Kr have def2's scalar-relativistic core potentials, and there is no other relativity, no spin–orbit coupling and no counterpoise correction. The second continuum is C-PCM, with 1.2 times the van der Waals radii (1.32 Å for H, and at least 2.4 Å for metals) and no surface tensions. The values in a vacuum are on the same structures. There most ions with two or more negative charges don't bind their last electrons, which only the basis holds in. CCSD(T) is a composite estimate of its basis limit in a vacuum, with ωB97M-V's solvation energy added: Hartree–Fock in quadruple zeta, MP2's correlation extrapolated from triple and quadruple zeta (both by PySCF), and Psi4's DLPNO-CCSD(T) less its local MP2 in triple zeta, with its normal cut-offs, but for a tight one on pairs and looser ones on triples. The bases are jun-cc-pV(n+d)Z for H, B to F and Al to Cl, cc-pwCVnZ for the d block, and aug-cc-pwCVnZ less its highest diffuse shell for the heavier p block, with core potentials from Cu on. The d block's outer cores and the heavier p block's d shells are correlated, and other cores are frozen. On 14 small reactions of ours, the local approximation was 0.014 eV (0.6% of their mean size) from canonical CCSD(T) on average, and at most 0.04 eV (3%), and bound every complex a little too weakly.", "charges_and_bond_orders": "Charges, Wiberg's bond orders (both in intrinsic atomic orbitals) and frontier levels are ωB97M-V's in SMD. Atoms are numbered by their lines in that point's own structure, and angles are in degrees.", "free_energies": "A free energy adds to each method's energy the zero-point and thermal terms of a rigid rotor and harmonic oscillator, with Grimme's free-rotor entropy for soft modes, at 1 mol/L. Each state is the lowest arrangement that was found for it, with no symmetry number or entropy of conformers, so values are for one bond. Changes of conformer and of hydrogen bonds, the moves of protons away from an intermediate's centre or within the reactants' and products' complexes, and a metal's uptake of water are all taken to be fast.", "barriers_and_rates": "The barrier is the largest rise in free energy along the path, from the separate reactants, their complex, or any intermediate that is reached before that rise's top. B3LYP-D4, with estimated thermal terms, judges which minima off the path are so reached. But where such a minimum seemed deep enough to raise the barrier, and its way in lay within about 30 kJ/mol of that top, ωB97M-V at 25 °C settles it for all methods. Every method's barrier is along the path that is lowest by ωB97M-V, which needn't be its own lowest. Rates are Eyring's, with no tunnelling or recrossing. The continuum is that of pure water at 25 °C at every temperature, which is a rough stand-in for a hot or concentrated bath, and its own entropy is counted in the energy. Bringing molecules together costs a gas's entropy here, so a barrier from the separate reactants probably grows too fast with temperature, by roughly 15 kJ/mol in 100 K, and these rates give no reliable activation energy."}, "known_errors": "These calculations missed their check against measurements, in every method. On 31 measured rates of molecules in water, ωB97M-V's barriers are 13 kJ/mol (17%) off on average, which is over a hundredfold in rate. It orders 49 of 53 clearly different pairs of molecules' rates rightly, but its differences are about as far off as the measured ones are large. Against 19 etch rates of Si, Ge and their compounds, each taken as one site's barrier, it's 27 kJ/mol (30%) off, and orders only 16 of 21 clear pairs rightly, so it doesn't predict selectivities. Its 22 activation energies are 30 kJ/mol (51%) too low on average. No molecule tested an oxidation, fluoride's attack on Si, or any bond of Si or Ge but Si–O, and nothing tested HfO₂, ZrO₂, a low-k film or any III–V compound but AlN. For metals, ωB97M-V's barriers are 15 kJ/mol (29%) too low on average for eight exchanges on dissolved Al and Ga. Against nine etch rates of metals' oxides they are 44 (54%) too low, and order only 8 of 14 clear pairs rightly. In our own tests, three new searches in place of the one, with an earlier and less thorough way of following them up, moved 102 barriers by 4 kJ/mol (6%) on average, 13 of them by over 10, and by at most 26. Converging and vibrating the structures again in a triple-zeta basis on every atom moved 21 smaller cases' barriers by 1.2 kJ/mol (1.4%) on average, and by at most 4. The forces leave out the grid's response. Adding it, on a finer grid, moved 34 structures' free energies by 0.3 kJ/mol on average (0.4% of a typical barrier), and by at most 3.", "separate_reactants": {"about": "The zero of every level is the cluster alone at 1 mol/L, and the etchant together with its waters at 1 mol/L, each in the continuum. Its metal has taken up no more water there, so the other levels include any that it then binds.", "cluster": {"centre": "Sn6", "centre's_charge": 1.98, "centre's_neighbours": [{"atoms": "Sn6–N5", "group": "NH(Sn), which leaves", "length_ang": 2.005, "bond_order": 0.8, "charge": -1.17, "hydrogen_bonds_accepted": 0}, {"atoms": "Sn6–O7", "group": "OH", "length_ang": 1.989, "bond_order": 0.69, "charge": -0.92, "hydrogen_bonds_accepted": 0, "angle_from_the_leaving_atom": 116}, {"atoms": "Sn6–O8", "group": "OH", "length_ang": 2.0, "bond_order": 0.65, "charge": -0.9, "hydrogen_bonds_accepted": 1, "angle_from_the_leaving_atom": 101}, {"atoms": "Sn6–O9", "group": "OH", "length_ang": 1.986, "bond_order": 0.69, "charge": -0.93, "hydrogen_bonds_accepted": 0, "angle_from_the_leaving_atom": 115}], "highest_filled_eV": -10.188, "lowest_empty_eV": -0.367, "imaginary_modes_counted_as_real_per_cm": ["10i"]}, "etchant_with_its_waters": {"molecules": "HF + 3 H₂O", "highest_filled_eV": -11.694}}, "mechanism": "binding first: the metal takes a new group, beside its waters or in place of one, and the bond breaks afterwards", "lowest_path_found": [{"point": "the reactants' complex", "molecules": "Sn₂H₁₃NO₉ + HF", "free_energy_at_25_C_kJ_per_mol": {"ωB97M-V": -85.8, "PBE0-D3(BJ)": -76.3, "r²SCAN-D4": -103.5, "LC-ωPBE-D3(BJ)": -83.8, "ωB97M-V in C-PCM": -86.3}, "energy_without_thermal_terms_by_ωB97M-V_kJ_per_mol": -169.0, "centre": "Sn6", "centre's_charge": 1.97, "centre's_neighbours": [{"atoms": "Sn6–N5", "group": "NH₂(Sn), which leaves", "length_ang": 2.116, "bond_order": 0.58, "charge": -0.95, "hydrogen_bonds_accepted": 0}, {"atoms": "Sn6–O7", "group": "OH", "length_ang": 2.019, "bond_order": 0.64, "charge": -0.96, "hydrogen_bonds_accepted": 0, "angle_from_the_leaving_atom": 97}, {"atoms": "Sn6–O8", "group": "OH", "length_ang": 1.985, "bond_order": 0.71, "charge": -0.91, "hydrogen_bonds_accepted": 0, "angle_from_the_leaving_atom": 124}, {"atoms": "Sn6–O9", "group": "OH", "length_ang": 2.019, "bond_order": 0.6, "charge": -0.88, "hydrogen_bonds_accepted": 1, "angle_from_the_leaving_atom": 109}, {"atoms": "Sn6–O12", "group": "OH₂", "length_ang": 2.23, "bond_order": 0.32, "charge": -0.74, "hydrogen_bonds_accepted": 0, "angle_from_the_leaving_atom": 83}]}, {"point": "saddle 1", "what": "Between the two ends of its descents, Sn6–F10 forms, Sn6–O12 breaks and H23 moves from F10 to O11.", "unstable_mode_per_cm": "94i", "that_mode_mostly_changes": ["Sn6–F10"], "free_energy_at_25_C_kJ_per_mol": {"ωB97M-V": -70.7, "PBE0-D3(BJ)": -53.1, "r²SCAN-D4": -87.2, "LC-ωPBE-D3(BJ)": -63.8, "ωB97M-V in C-PCM": -74.4}, "energy_without_thermal_terms_by_ωB97M-V_kJ_per_mol": -161.2, "centre": "Sn6", "centre's_charge": 1.95, "centre's_neighbours": [{"atoms": "Sn6–N5", "group": "NH₂(Sn), which leaves", "length_ang": 2.114, "bond_order": 0.58, "charge": -0.94, "hydrogen_bonds_accepted": 0}, {"atoms": "Sn6–O7", "group": "OH", "length_ang": 2.005, "bond_order": 0.67, "charge": -0.94, "hydrogen_bonds_accepted": 0, "angle_from_the_leaving_atom": 109}, {"atoms": "Sn6–O8", "group": "OH", "length_ang": 1.999, "bond_order": 0.68, "charge": -0.93, "hydrogen_bonds_accepted": 0, "angle_from_the_leaving_atom": 117}, {"atoms": "Sn6–O9", "group": "OH", "length_ang": 2.012, "bond_order": 0.61, "charge": -0.88, "hydrogen_bonds_accepted": 1, "angle_from_the_leaving_atom": 113}, {"atoms": "Sn6–F10", "group": "F", "length_ang": 2.626, "bond_order": 0.12, "charge": -0.68, "hydrogen_bonds_accepted": 1, "angle_from_the_leaving_atom": 73}, {"atoms": "Sn6–O12", "group": "OH₂", "length_ang": 2.424, "bond_order": 0.22, "charge": -0.75, "hydrogen_bonds_accepted": 0, "angle_from_the_leaving_atom": 78}], "other_changing_bonds": [{"atoms": "F10–H23", "length_ang": 1.286, "bond_order": 0.28}, {"atoms": "O11–H23", "length_ang": 1.093, "bond_order": 0.55}]}, {"point": "intermediate 1", "what": "an intermediate with the bond whole, and a new group other than water on the metal", "molecules": "Sn₂H₁₄NO₉F", "free_energy_at_25_C_kJ_per_mol": {"ωB97M-V": -133.0, "PBE0-D3(BJ)": -114.3, "r²SCAN-D4": -149.7, "LC-ωPBE-D3(BJ)": -129.0, "ωB97M-V in C-PCM": -140.2}, "energy_without_thermal_terms_by_ωB97M-V_kJ_per_mol": -213.6, "centre": "Sn6", "centre's_charge": 1.97, "centre's_neighbours": [{"atoms": "Sn6–N5", "group": "NH₂(Sn), which leaves", "length_ang": 2.16, "bond_order": 0.52, "charge": -0.96, "hydrogen_bonds_accepted": 0}, {"atoms": "Sn6–O7", "group": "OH", "length_ang": 2.031, "bond_order": 0.6, "charge": -0.97, "hydrogen_bonds_accepted": 0, "angle_from_the_leaving_atom": 89}, {"atoms": "Sn6–O8", "group": "OH₂", "length_ang": 2.196, "bond_order": 0.34, "charge": -0.74, "hydrogen_bonds_accepted": 0, "angle_from_the_leaving_atom": 86}, {"atoms": "Sn6–O9", "group": "OH", "length_ang": 2.022, "bond_order": 0.61, "charge": -0.96, "hydrogen_bonds_accepted": 0, "angle_from_the_leaving_atom": 171}, {"atoms": "Sn6–F10", "group": "F", "length_ang": 2.022, "bond_order": 0.45, "charge": -0.69, "hydrogen_bonds_accepted": 0, "angle_from_the_leaving_atom": 90}, {"atoms": "Sn6–O12", "group": "OH₂", "length_ang": 2.188, "bond_order": 0.34, "charge": -0.75, "hydrogen_bonds_accepted": 0, "angle_from_the_leaving_atom": 90}]}, {"point": "saddle 2", "what": "Between the two ends of its descents, Sn6–N5 breaks and H17 moves from O12 to O1.", "unstable_mode_per_cm": "123i", "that_mode_mostly_changes": ["N5–Sn6"], "free_energy_at_25_C_kJ_per_mol": {"ωB97M-V": -63.8, "PBE0-D3(BJ)": -46.4, "r²SCAN-D4": -78.6, "LC-ωPBE-D3(BJ)": -57.3, "ωB97M-V in C-PCM": -70.9}, "energy_without_thermal_terms_by_ωB97M-V_kJ_per_mol": -145.1, "centre": "Sn6", "centre's_charge": 1.99, "centre's_neighbours": [{"atoms": "Sn6–N5", "group": "NH₂(Sn), which leaves", "length_ang": 3.173, "bond_order": 0.06, "charge": -0.99, "hydrogen_bonds_accepted": 1}, {"atoms": "Sn6–O7", "group": "OH", "length_ang": 2.036, "bond_order": 0.56, "charge": -0.88, "hydrogen_bonds_accepted": 1, "angle_from_the_leaving_atom": 74}, {"atoms": "Sn6–O8", "group": "OH", "length_ang": 2.002, "bond_order": 0.66, "charge": -0.95, "hydrogen_bonds_accepted": 0, "angle_from_the_leaving_atom": 172}, {"atoms": "Sn6–O9", "group": "OH", "length_ang": 2.001, "bond_order": 0.65, "charge": -0.96, "hydrogen_bonds_accepted": 0, "angle_from_the_leaving_atom": 64}, {"atoms": "Sn6–F10", "group": "F", "length_ang": 2.033, "bond_order": 0.45, "charge": -0.69, "hydrogen_bonds_accepted": 0, "angle_from_the_leaving_atom": 85}, {"atoms": "Sn6–O12", "group": "OH", "length_ang": 2.079, "bond_order": 0.49, "charge": -0.88, "hydrogen_bonds_accepted": 1, "angle_from_the_leaving_atom": 89}], "other_changing_bonds": [{"atoms": "O1–H17", "length_ang": 1.05, "bond_order": 0.61}, {"atoms": "O12–H17", "length_ang": 1.46, "bond_order": 0.23}]}, {"point": "the products' complex", "molecules": "SnH₁₀NO₅⁺ + SnH₄O₄F⁻", "free_energy_at_25_C_kJ_per_mol": {"ωB97M-V": -138.7, "PBE0-D3(BJ)": -122.4, "r²SCAN-D4": -156.1, "LC-ωPBE-D3(BJ)": -136.2, "ωB97M-V in C-PCM": -149.1}, "energy_without_thermal_terms_by_ωB97M-V_kJ_per_mol": -221.5, "centre": "Sn6", "centre's_charge": 2.02, "centre's_neighbours": [{"atoms": "Sn6–N5", "group": "NH₃(Sn), which leaves", "length_ang": 6.133, "bond_order": 0, "charge": -0.79, "hydrogen_bonds_accepted": 0}, {"atoms": "Sn6–O7", "group": "OH", "length_ang": 2.007, "bond_order": 0.62, "charge": -0.91, "hydrogen_bonds_accepted": 1}, {"atoms": "Sn6–O8", "group": "OH", "length_ang": 2.021, "bond_order": 0.58, "charge": -0.88, "hydrogen_bonds_accepted": 1}, {"atoms": "Sn6–O9", "group": "OH", "length_ang": 1.999, "bond_order": 0.67, "charge": -0.94, "hydrogen_bonds_accepted": 0}, {"atoms": "Sn6–F10", "group": "F", "length_ang": 2.035, "bond_order": 0.45, "charge": -0.69, "hydrogen_bonds_accepted": 0}, {"atoms": "Sn6–O12", "group": "OH", "length_ang": 2.056, "bond_order": 0.52, "charge": -0.88, "hydrogen_bonds_accepted": 1}]}], "barrier": {"at_25_C_kJ_per_mol": {"ωB97M-V": 69.3, "PBE0-D3(BJ)": 67.9, "r²SCAN-D4": 71.2, "LC-ωPBE-D3(BJ)": 71.8, "ωB97M-V in C-PCM": 69.3}, "range_over_the_methods_kJ_per_mol": 3.9, "that_range_as_percent_of_ωB97M-V's_barrier": 6, "by_ωB97M-V_it_runs": "from intermediate 1 to saddle 2", "its_parts_by_ωB97M-V_kJ_per_mol": {"energy_in_a_vacuum": 106.1, "the_continuum": -37.7, "zero_point_energy": -1.3, "thermal_enthalpy": -1.7, "minus_T_times_entropy": 3.9}, "the_same_rise_by_the_structures'_B3LYP-D4_kJ_per_mol": 69.8}, "rates": [{"celsius": 25, "barrier_by_ωB97M-V_kJ_per_mol": 69.3, "log10_of_the_rate_per_second_with_1_mol_per_L_of_etchant": {"ωB97M-V": 0.7, "PBE0-D3(BJ)": 0.9, "r²SCAN-D4": 0.3, "LC-ωPBE-D3(BJ)": 0.2, "ωB97M-V in C-PCM": 0.7}}, {"celsius": 80, "barrier_by_ωB97M-V_kJ_per_mol": 70.1, "log10_of_the_rate_per_second_with_1_mol_per_L_of_etchant": {"ωB97M-V": 2.5, "PBE0-D3(BJ)": 2.7, "r²SCAN-D4": 2.2, "LC-ωPBE-D3(BJ)": 2.1, "ωB97M-V in C-PCM": 2.5}}], "net_reaction": {"about": "That bond's reaction with the neutral reagent, between separate molecules in the continuum with no explicit water, each at 1 mol/L but for water, which is pure. Against eight measured equilibria, ωB97M-V's net reactions are 28 kJ/mol (109%) too favourable for the four in which HF replaces a borate's OH, and 6 (47%) off on average for the rest. Against the NBS tables (Wagman et al., J. Phys. Chem. Ref. Data 11, Suppl. 2, 1982), ωB97M-V in SMD hydrates a lone HF 14 kJ/mol (43%) too weakly, and a water 4 kJ/mol (16%) too strongly, which by itself makes the side with HF too high.", "smiles": "F + [OH][Sn]([OH])([OH])[NH][Sn]([OH])([OH])[OH] >> [NH2][Sn]([OH])([OH])[OH] + [OH][Sn]([OH])([OH])[F]", "free_energy_at_25_C_kJ_per_mol": {"ωB97M-V": -43.2, "PBE0-D3(BJ)": -40.6, "r²SCAN-D4": -49.4, "LC-ωPBE-D3(BJ)": -41.1, "CCSD(T)": -36.0, "ωB97M-V in C-PCM": -39.3}, "energy_without_thermal_terms_by_ωB97M-V_kJ_per_mol": -28.4}, "starts_in_the_search": 10832, "series": ["M(OH)₃–NHM(OH)₃, in which what changes is the element M", "Sn(OH)₃–NHSn(OH)₃ with each etchant"], "structures_ang": {"the separate cluster": ["O -0.736 1.825 3.026", "Sn -0.102 0.301 1.920", "O 1.157 -0.426 3.277", "O -1.590 -0.978 1.607", "N 0.667 0.799 0.124", "Sn 0.310 -0.106 -1.629", "O 0.042 1.099 -3.189", "O -1.360 -1.119 -1.200", "O 1.758 -1.321 -2.240", "H -1.366 2.384 2.542", "H 1.671 -1.172 2.925", "H -1.646 -1.169 0.642", "H 1.508 1.380 0.156", "H -0.626 1.781 -3.000", "H -1.480 -1.911 -1.749", "H 1.793 -1.369 -3.211"], "the reactants' complex": ["O 3.565 -0.404 0.223", "Sn 1.594 -0.731 -0.136", "O 1.906 -2.612 -0.831", "O 1.050 -1.347 1.754", "N -0.591 -0.959 -0.550", "Sn -2.074 0.246 0.359", "O -2.656 1.222 -1.309", "O -3.860 -0.423 0.910", "O -1.194 1.800 1.301", "F -0.150 1.781 -2.560", "O 1.587 0.246 -1.988", "O -1.401 -0.793 2.215", "O 1.320 1.361 0.715", "H 3.702 0.441 0.677", "H 2.081 -2.603 -1.785", "H 1.690 -1.073 2.430", "H -0.714 -0.897 -1.567", "H -1.856 1.480 -1.813", "H -4.526 -0.187 0.244", "H -1.447 2.635 0.873", "H 0.382 1.609 0.997", "H 2.451 0.641 -2.186", "H 0.624 1.115 -2.299", "H -1.885 -1.611 2.417", "H -0.788 -1.938 -0.309", "H -0.404 -1.043 2.137", "H 1.595 2.044 0.080"], "saddle 1": ["O 3.509 -0.515 0.187", "Sn 1.550 -0.803 -0.210", "O 1.865 -2.422 -1.377", "O 0.958 -1.705 1.535", "N -0.594 -0.985 -0.777", "Sn -2.072 0.399 -0.173", "O -3.132 0.973 -1.776", "O -3.762 -0.361 0.577", "O -1.302 2.002 0.768", "F -0.562 1.630 -1.934", "O 1.571 0.593 -1.849", "O -1.360 -0.530 1.949", "O 1.218 1.157 0.940", "H 3.660 0.289 0.709", "H 2.809 -2.641 -1.413", "H 1.632 -1.618 2.227", "H -0.628 -1.045 -1.801", "H -2.486 1.395 -2.368", "H -3.573 -0.796 1.424", "H -1.285 2.756 0.153", "H 1.417 1.026 1.882", "H 2.286 1.247 -1.783", "H 0.622 1.130 -1.928", "H -0.460 -0.980 1.927", "H -0.878 -1.913 -0.438", "H -1.298 0.156 2.633", "H 0.296 1.558 0.917"], "intermediate 1": ["O -1.551 0.865 0.855", "Sn -0.170 1.610 -0.508", "O 0.985 2.390 -1.992", "O 0.376 3.093 0.773", "N 1.330 0.153 0.151", "Sn 1.019 -1.940 0.584", "O 2.041 -1.700 2.323", "O -0.183 -1.978 -1.253", "O 0.462 -3.867 0.843", "F 2.610 -2.402 -0.576", "O -0.990 0.318 -1.905", "O -0.892 -1.451 1.531", "O -1.859 3.038 -1.193", "H -2.451 0.876 0.493", "H 1.440 3.189 -1.686", "H -0.107 3.006 1.609", "H -0.861 -1.514 2.501", "H 2.058 -2.530 2.825", "H -0.922 -2.607 -1.209", "H 1.166 -4.462 0.542", "H -2.215 3.601 -0.483", "H -0.695 0.539 -2.803", "H -0.563 -1.063 -1.575", "H -1.228 -0.486 1.293", "H 2.073 0.189 -0.556", "H -2.627 2.588 -1.585", "H 1.756 0.543 1.000"], "saddle 2": ["O -1.659 0.745 0.900", "Sn -0.073 1.653 -0.284", "O -1.431 2.684 -1.357", "O 0.311 3.048 1.140", "N 1.404 0.356 0.312", "Sn 0.266 -2.559 0.837", "O 0.131 -2.249 -1.170", "O -0.230 -4.431 1.344", "O 0.826 -1.522 2.455", "F 2.173 -3.174 0.493", "O -0.562 0.129 -1.814", "O -1.650 -1.763 0.972", "O 1.401 2.522 -1.841", "H -1.683 1.067 1.817", "H -1.567 3.565 -0.974", "H -0.305 3.795 1.093", "H -1.665 -0.304 0.941", "H 0.960 -2.493 -1.614", "H -1.169 -4.479 1.584", "H 1.112 -0.673 2.057", "H 1.117 3.370 -2.225", "H -1.480 0.136 -2.129", "H -0.314 -0.839 -1.586", "H -2.220 -2.079 0.252", "H 1.872 -0.056 -0.499", "H 2.308 2.663 -1.518", "H 2.123 0.888 0.813"], "the products' complex": ["O 1.315 1.035 -0.534", "Sn -0.078 0.329 -1.786", "O -1.658 0.993 -0.420", "O 0.033 -1.578 -0.652", "N 1.592 -0.509 -2.999", "Sn 0.109 0.045 2.926", "O 0.518 1.809 2.060", "O 0.609 -1.600 1.865", "O -0.801 -0.164 4.694", "F 1.934 0.033 3.827", "O -1.449 -0.766 -2.807", "O -1.699 0.129 1.951", "O -0.200 2.034 -2.887", "H 0.960 1.355 0.325", "H -2.547 0.868 -0.791", "H 0.274 -1.564 0.338", "H 2.399 0.124 -3.011", "H 1.340 2.184 2.414", "H 1.914 -1.408 -2.628", "H -0.144 -0.248 5.404", "H 1.517 -1.892 2.046", "H -1.805 -0.255 -3.552", "H -0.753 -2.141 -0.746", "H -2.206 -0.694 2.027", "H 1.308 -0.663 -3.972", "H -0.806 1.936 -3.637", "H -1.677 0.606 0.546"]}, "run_times": ["search by a learned potential (OrbMol-v2) plus a model of solvation (27 atoms): 725 s on 32 vCPUs (AMD EPYC).", "convergence of saddles, with the descents to their ends, by B3LYP-D4 in C-PCM water, in PySCF, 3 runs (27 atoms): 946 to 1,408 s each on 16 vCPUs (AMD EPYC).", "relaxation of the lowest candidates by B3LYP-D4 in C-PCM water, in PySCF, 5 runs (27 atoms): 370 to 705 s each on 16 vCPUs (AMD EPYC).", "search by a learned potential (OrbMol-v2) plus a model of solvation, 5 runs (11 to 27 atoms): 125 to 1,331 s each on 16 vCPUs (AMD EPYC, Intel Xeon).", "vibrations by B3LYP-D4 in C-PCM water, in PySCF, 6 runs (27 atoms): 595 to 1,050 s each on 32 vCPUs (AMD EPYC).", "def2-TZVPD single points in PySCF, in four functionals in SMD water, and in ωB97M-V also in C-PCM and a vacuum, 8 runs (27 atoms): 703 to 1,046 s each on 8 vCPUs (AMD EPYC, Intel Xeon).", "relaxation of the lowest candidates by B3LYP-D4 in C-PCM water, in PySCF (16 atoms): 393 s on 8 vCPUs (AMD EPYC).", "vibrations by B3LYP-D4 in C-PCM water, in PySCF (16 atoms): 296 s on 16 vCPUs (AMD EPYC).", "relaxation of the lowest candidates by B3LYP-D4 in C-PCM water, in PySCF, 8 runs (2 to 11 atoms): 12 to 130 s each on 4 vCPUs (AMD EPYC, Intel Xeon).", "vibrations by B3LYP-D4 in C-PCM water, in PySCF, 5 runs (2 to 11 atoms): 7 to 135 s each on 4 vCPUs (AMD EPYC, Intel Xeon).", "def2-TZVPD single points in PySCF, in four functionals in SMD water, and in ωB97M-V also in C-PCM and a vacuum, 6 runs (2 to 16 atoms): 11 to 459 s each on 4 vCPUs (AMD EPYC, Intel Xeon).", "search by a learned potential (OrbMol-v2) plus a model of solvation, 3 runs (2 to 10 atoms): 11 to 267 s each on 4 vCPUs (AMD EPYC)."]}